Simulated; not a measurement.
{"formula": "Ca6Bi2AsP", "space_group": "P2_1/c", "property": "lattice thermal conductivity", "of": {"temperature_K": 300}, "method": {"name": "the phonons' Boltzmann equation with three-phonon, four-phonon and isotope scattering, and wave-like tunnelling between branches, on forces from r²SCAN+rVV10", "program": "The DFT code, phono3py 4.13 and FourPhonon 1.3, with our own scripts for the force constants", "known_error": "In our test of r²SCAN near 300 K on 7 crystals with such strongly damped phonons, it was typically a factor of 1.4 from the measured value, and mostly too low."}, "notes": ["As and P are ordered here on sites with like surroundings, over which a real sample may mix them at random. The conductivity is the ordered model's. Scattering by disorder is left out, so the disordered alloy's may be several times lower, above all where it mixes unlike masses.", "The conductivity is a mean over directions, for the perfect lattice as it is at 0 K, whether or not that survives to this temperature.", "The force constants were fitted to the forces in 70 randomly displaced supercells, with Born charges found by perturbation theory with r²SCAN.", "The strongest bonds set the cubic forces' share, which says little of a loosely held atom.", "The carriers' medians are weighted by the heat that each mode carries, and that of the free path needn't be the product of the other two. These medians follow whichever modes still carry the heat, so more scattering can raise them.", "Branches are counted from the lowest at each wavevector.", "The phonons' mesh has 315 wavevectors, and a listed mode's share of the heat is that of all its equivalent wavevectors together. The modes nearest Γ also stand for the longer waves that the mesh misses, so their shares, and those of the lowest frequencies, depend on the mesh.", "Tunnelling between branches is in the conductivity, and is left out of the shares of the heat and of the medians.", "An element's sites are numbered in the order in which the structure lists them.", "Wavevectors q are in the reciprocal axes of the conventional cell.", "The vibrations are calculated without spin–orbit coupling, which can shift them with such heavy atoms.", "The remaining notes are on the crystal's structure and ground state.", "Without spin–orbit coupling, the gap in r²SCAN+rVV10 of a compound of Pb, Bi or Po can be far wider than the real one, as it is in PbTe and Bi₂Te₃.", "With spin–orbit coupling a gap in r²SCAN+rVV10 is usually too narrow, so it needn't be nearer the real one than the gap without."], "caution": "Some of these results are doubtful; see the notes after them.", "structure": {"cell": {"a": 7.514, "b": 7.875, "c": 13.065, "beta": 125.12}, "sites": [["Ca", "4e", 0.1447, 0.0444, 0.2525], ["Ca", "4e", 0.2504, 0.6944, 0.054], ["Ca", "4e", 0.3635, 0.1993, 0.0547], ["Bi", "4e", 0.2678, 0.0653, 0.7499], ["As", "2a", 0, 0, 0], ["P", "2d", 0.5, 0, 0.5]], "relaxed_in": "r²SCAN+rVV10", "starting_structure": "a calculated one from the Alexandria database"}, "values": {"conductivity_W_per_m_K": 0.9, "conductivity_by_axis_W_per_m_K": {"a": 0.83, "b": 0.89, "c": 0.92}, "principal_conductivities_W_per_m_K": [0.83, 0.89, 0.97], "isotopically_pure_conductivity_W_per_m_K": 0.9, "conductivity_in_100_nm_grains_W_per_m_K": 0.76, "conductivity_by_axis_within_one_100_nm_grain_W_per_m_K": {"a": 0.7, "b": 0.74, "c": 0.78}, "frequency_below_which_heat_is_carried_in_100_nm_grains_cm-1": {"50%": 57, "90%": 210}, "percent_of_heat_by_the_lowest_three_branches_in_100_nm_grains": 43, "lattice_thermal_diffusivity_mm2_per_s": 0.72, "isochoric_heat_capacity_MJ_per_m3_K": 1.25, "heat_carriers": {"median_free_path_nm": 6.5, "median_speed_km_per_s": 1.7, "median_lifetime_ps": 5.2, "percent_of_heat_capacity_that_carries_half_the_heat": 1.1}, "frequency_below_which_heat_is_carried_cm-1": {"50%": 33, "90%": 204}, "percent_of_heat_by_frequency_cm-1": {"0 to 25": 38, "25 to 50": 19, "50 to 75": 5, "75 to 100": 4, "100 to 125": 5, "125 to 150": 4, "150 to 175": 3, "175 to 200": 10, "200 to 225": 7, "over 225": 4}, "percent_of_heat_by_branch": {"1": 19, "2": 18, "3": 17, "4": 1, "5": 1, "6": 1, "7 to 60": 44}, "modes_that_carry_the_most_heat": [{"branch": 3, "at": "q = (0, 1/7, 0)", "equivalent_wavevectors": 2, "frequency_cm-1": 24, "speed_km_per_s": 3.5, "lifetime_ps": 30, "percent_of_heat": 4.2}, {"branch": 3, "at": "q = (1/9, 0, −1/45)", "equivalent_wavevectors": 2, "frequency_cm-1": 22, "speed_km_per_s": 3.5, "lifetime_ps": 21, "percent_of_heat": 2.6}, {"branch": 3, "at": "q = (1/9, 0, −2/9)", "equivalent_wavevectors": 2, "frequency_cm-1": 23, "speed_km_per_s": 3.5, "lifetime_ps": 20, "percent_of_heat": 2.6}, {"branch": 1, "at": "q = (1/9, 0, −2/9)", "equivalent_wavevectors": 2, "frequency_cm-1": 13, "speed_km_per_s": 2.0, "lifetime_ps": 51, "percent_of_heat": 2.3}, {"branch": 1, "at": "q = (1/9, 0, −1/45)", "equivalent_wavevectors": 2, "frequency_cm-1": 12, "speed_km_per_s": 2.0, "lifetime_ps": 50, "percent_of_heat": 2.1}, {"branch": 2, "at": "q = (0, 0, 1/5)", "equivalent_wavevectors": 2, "frequency_cm-1": 15, "speed_km_per_s": 2.4, "lifetime_ps": 32, "percent_of_heat": 1.9}, {"branch": 3, "at": "q = (1/9, 1/7, −1/45)", "equivalent_wavevectors": 4, "frequency_cm-1": 32, "speed_km_per_s": 3.1, "lifetime_ps": 10, "percent_of_heat": 1.8}, {"branch": 2, "at": "q = (0, 1/7, 0)", "equivalent_wavevectors": 2, "frequency_cm-1": 15, "speed_km_per_s": 2.4, "lifetime_ps": 27, "percent_of_heat": 1.8}], "heat_capacity_weighted_anharmonic_linewidth_percent_of_frequency": 4.0, "cubic_forces_at_classical_thermal_displacements_percent_of_harmonic": 19, "four_phonon_percent_of_heat_carrying_phonons_scattering": 13, "tunnelling_percent_of_conductivity": 22}, "ground_state": {"method": "r²SCAN+rVV10", "program": "dft", "energy_above_hull_meV_per_atom": 6, "magnetic_order": "none"}, "notes_on_the_results": {"notes": ["The direction of the lowest principal value lies 4° from a.", "The conductivity would be 13% higher without four-phonon scattering, and unchanged in the relaxation-time approximation.", "Our own correction for the longest sound waves, which phono3py's mesh samples poorly, gives 12% of the conductivity.", "The grains' walls are taken to scatter every phonon. The conductivity in grains includes 0.20 W/(m K) of tunnelling, which was calculated again with the walls' scattering added to the modes' widths. The values by axis within one grain include tunnelling.", "Tunnelling isn't calculated again for the mean values without four-phonon scattering and with one isotope of each element, but is held at 0.20 W/(m K).", "By the fitted force constants, the lowest optical mode at Γ is 35 cm⁻¹, with 74% of its kinetic energy on Bi and 23% on Ca (11% on Ca3 and 11% on Ca2); and the lowest mode of the waves that double the cell, at q = (1/2, 1/2, 1/2), is 27 cm⁻¹, with 72% of its kinetic energy on Bi and 22% on Ca (20% on Ca1). Under 40 cm⁻¹ the fit can be off by tens of cm⁻¹, and can hide a weak instability. A mode can be low because its atoms are heavy, so these shares needn't show which atom is held most loosely.", "At 300 K its phonons are strongly damped. Heat then also shifts their frequencies, which is left out, and can change the value by a third or more.", "A separate calculation of its harmonic spectrum, by frozen waves, found no imaginary mode at its own wavevectors."]}, "run_times": {"this_property": ["Drawing of randomly displaced supercells: 1 s on 4 vCPUs (AMD EPYC).", "r²SCAN+rVV10 single point, 74 runs: from 14 s (60 atoms, 4 k-points) to 1.9 min (100 atoms, 6 k-points) on 16 vCPUs, summing to 45 min.", "r²SCAN DFPT permittivity and Born charges with their ground state (20 atoms, 36 k-points, further k-points of its own for the field's response): 3.0 min on 16 vCPUs (AMD EPYC).", "phono3py and FourPhonon, phonon Boltzmann transport with three-phonon scattering and randomly sampled four-phonon processes, after a fit of force constants to given forces (20 atoms, 315 three-phonon q-points): 6.3 min on 16 vCPUs (AMD EPYC).", "Together these used 14 vCPU-hours."]}}